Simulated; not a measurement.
{"series": "Zn in place of Al at the grain boundaries of CuAl2 (θ phase)", "what_changes": "the boundary", "about": "These values are gathered from the members' own records, and the series may have further members that aren't given here. A pair of members is compared in the methods that have both. The methods disagree on it if two put it in opposite orders, each by more than any stated margin, and it's otherwise too close to tell if one is within that margin. Signs are counted likewise. A percentage is null where the mean size is within the margin. Agreement between methods doesn't show that they're right.", "quantities": [{"quantity": "segregation energy, in eV: the guest's lowest form at the boundary less its lowest in the bulk, so negative where it's bound", "methods_and_checks": ["r²SCAN relaxations, from a learned potential's search, with the other methods as single points on those structures, scaled to their own lattices. They're at 0 K, with one guest in a small periodic cell. A guest is kept to its named sort of site, in the bulk too, though it may prefer another. In our tests on 6 cases in conducting compounds, twice the area moved the lowest segregation energy by 0.03 eV on average (3% of the mean size, and at most 0.05 eV), and the change in the work of separation by 0.02 eV on average (2% of the mean size, and at most 0.03 eV). Harder searches on other potentials found a form over 0.05 eV lower, in the bulk or at the boundary, in 1 of 20 random cases, and on the faces in 1 of 20. The wider cells were of NiAl, RuAl and TiN, the searches were in those, ZrN and TaN, and neither had a silicide or an antisite. Too few measurements could be compared to pass or fail our segregation energies in conducting compounds. Against the only one, a loosely measured free energy in NiAl, r²SCAN bound the guest too strongly, by 438% of the measured size."], "members": [{"member": "(101)[010] symmetric tilt boundary", "r²SCAN": -0.22, "PBEsol": -0.23, "RPBE": -0.18}, {"member": "(112)[1-10] symmetric tilt boundary", "r²SCAN": -0.32, "PBEsol": -0.32, "RPBE": -0.27}, {"member": "Σ5 (310)[001] symmetric tilt boundary", "r²SCAN": -0.23, "PBEsol": -0.24, "RPBE": -0.17}, {"member": "(211) twin boundary", "r²SCAN": -0.23, "PBEsol": -0.22, "RPBE": -0.19}], "agreement": {"margin": 0.05, "all methods": {"on_each_member's_sign": {"agree": 4, "disagree": 0}, "on_each_pair's_order": {"agree": 3, "disagree": 0, "too_close_to_tell": 3}}, "PBEsol against r²SCAN": {"on_each_member's_sign": {"agree": 4, "disagree": 0}, "on_each_pair's_order": {"agree": 3, "disagree": 0, "too_close_to_tell": 3}, "mean_difference": -0.0025, "mean_absolute_difference_as_percent_of_the_mean_size": 3.0, "mean_absolute_difference_in_changes_between_members_as_percent_of_their_mean_size": 23.3}, "RPBE against r²SCAN": {"on_each_member's_sign": {"agree": 4, "disagree": 0}, "on_each_pair's_order": {"agree": 3, "disagree": 0, "too_close_to_tell": 3}, "mean_difference": 0.0475, "mean_absolute_difference_as_percent_of_the_mean_size": 19.0, "mean_absolute_difference_in_changes_between_members_as_percent_of_their_mean_size": 23.3}}}, {"quantity": "change in the ideal work of separation, in eV for each guest, when the boundary is parted into two free faces, with the guest in its lowest form on or just under either face", "methods_and_checks": ["r²SCAN relaxations, from a learned potential's search, with the other methods as single points on those structures, scaled to their own lattices. They're at 0 K, with one guest in a small periodic cell. A guest is kept to its named sort of site, in the bulk too, though it may prefer another. In our tests on 6 cases in conducting compounds, twice the area moved the lowest segregation energy by 0.03 eV on average (3% of the mean size, and at most 0.05 eV), and the change in the work of separation by 0.02 eV on average (2% of the mean size, and at most 0.03 eV). Harder searches on other potentials found a form over 0.05 eV lower, in the bulk or at the boundary, in 1 of 20 random cases, and on the faces in 1 of 20. The wider cells were of NiAl, RuAl and TiN, the searches were in those, ZrN and TaN, and neither had a silicide or an antisite. Too few measurements could be compared to pass or fail our changes to cohesion in conducting compounds. r²SCAN had the right sign for 0 of 2 guests that mechanical tests find to strengthen NiAl's boundaries, or for 2 of 2 with the guest left where the cut finds it. No other compound was checked."], "members": [{"member": "(101)[010] symmetric tilt boundary", "r²SCAN": 0.09, "PBEsol": 0.08, "RPBE": -0.07}, {"member": "(112)[1-10] symmetric tilt boundary", "note": "So its faces are metastable, and the value of a guest that disturbs them is unsure by up to about 0.7 eV.", "r²SCAN": -0.21, "PBEsol": -0.14, "RPBE": -0.37}, {"member": "Σ5 (310)[001] symmetric tilt boundary", "r²SCAN": -0.13, "PBEsol": -0.11, "RPBE": -0.24}, {"member": "(211) twin boundary", "r²SCAN": -0.19, "PBEsol": -0.18, "RPBE": -0.26}], "agreement": {"margin": 0.05, "all methods": {"on_each_member's_sign": {"agree": 3, "disagree": 1}, "on_each_pair's_order": {"agree": 3, "disagree": 0, "too_close_to_tell": 3}}, "PBEsol against r²SCAN": {"on_each_member's_sign": {"agree": 4, "disagree": 0}, "on_each_pair's_order": {"agree": 4, "disagree": 0, "too_close_to_tell": 2}, "mean_difference": 0.0225, "mean_absolute_difference_as_percent_of_the_mean_size": 17.7, "mean_absolute_difference_in_changes_between_members_as_percent_of_their_mean_size": 26.0}, "RPBE against r²SCAN": {"on_each_member's_sign": {"agree": 3, "disagree": 1}, "on_each_pair's_order": {"agree": 4, "disagree": 0, "too_close_to_tell": 2}, "mean_difference": -0.125, "mean_absolute_difference_as_percent_of_the_mean_size": 80.6, "mean_absolute_difference_in_changes_between_members_as_percent_of_their_mean_size": 33.3}}}]}